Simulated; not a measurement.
{"material": "AlN with In on 33.3% of the cation sites, as a (0001) film at 0% biaxial strain", "wanted": "its permittivity, stiffness and piezoelectric constants", "series": ["AlN with 16 X on cation sites, in a cell of 48 formula units, as a film at 0% strain: the element X changes", "AlN with n In on cation sites, in a cell of 48 formula units, as a film at 0% strain: the number n changes", "AlN with 16 In on cation sites, in a cell of 48 formula units, as a film: the strain changes"], "method": "Plane-wave PAW DFT in our DFT code, at 0 K, in a neutral periodic cell of 48 formula units, Al32In16N48, with a smooth cutoff centred at 570 eV (510 in HSE06). Structures were searched with the learned potential PET-MAD, and relaxed on the forces of r²SCAN+rVV10. The cations are in one fixed quasi-random arrangement. The film is a bulk cell with no surfaces, whose plane is held at this strain from the same composition's stress-free wurtzite phase (positive is tensile). Its height is free. Values in r²SCAN, PBEsol and LDA are each relaxed again in that functional, on its own lattice. Gaps are between the last filled and the first empty level on four k-points that include Γ, after a search for lower electronic states, and HSE06's are on the r²SCAN+rVV10 structures. Optical permittivities and Born charges are by perturbation theory, on k-points that our DFT code refines. The ions' harmonic response, the stiffness and the Berry phases are by finite differences on the k-point (¼, ¼, ¼).", "definitions": "Permittivities are relative and at fixed strain, stiffnesses are at fixed field, and piezoelectric constants are the proper ones. All are those of one domain, with no part from moving walls, hopping defects or a change of phase. Axis 3 is c, from a cation to the anion that it bonds along c, and the tensors are averaged about it. d33f = e33/C33 and e31f = e31 − e33·C13/C33 are a clamped film's, kt² = e33²/(e33² + ε₀·ε33·C33), and the sound speed is the longitudinal one at open circuit. Stiffnesses are the slopes of the stress in the strained state, and C13 is that of σ3. The effective polar frequency is that at which one vibration with all the Born charges' strength would give the ions' part of the permittivity. The shifts are means along axis 3, for a field or a strain along it, and linearity is tested only there. Coordinations are Hoppe's effective ones.", "known_errors": ["Mean errors of r²SCAN+rVV10 against measurements at room temperature, with marks that were set beforehand: undoped wurtzites' stiffness, 5% on 15 values (mark 10%); undoped wurtzites' piezoelectric constants, 17% on 6 values (mark 20%); undoped wurtzites' static permittivity, 8% on 5 values (mark 15%); AlScN's stiffness, 5% on 14 values (mark 10%) and 8% on 6 changes with doping (mark 50%); AlScN's piezoelectric constants e, 10% on 11 values (mark 20%) and 22% on 2 changes with doping (mark 50%); AlScN's piezoelectric constants d, 13% on 7 values (mark 30%); d33 in wurtzite alloys other than AlScN, 57% on 4 values (mark 30%), which misses; their gain in d33, 37% on 6 changes with doping (mark 50%); AlN alloys' coupling, 36% on 7 values (mark 30%) and 65% on 2 changes with doping (mark 50%), which misses; AlN alloys' sound speed, 6% on 5 values (mark 7%) and 20% on 3 changes with doping (mark 50%); AlN alloys' static permittivity, 19% on 8 values (mark 20%); wurtzites' optical permittivity, 12% on 11 values (mark 10%) and 37% on 5 changes with doping (mark 50%), which misses.", "For AlN and its alloys alone, the sizes were off by these amounts: static permittivity −35 to +15% (9 values); constants e −13 to +24% (14 values); constants d −22 to +28% (9 values); coupling −4 to +94% (7 values); stiffness −16 to +14% (19 values); optical permittivity −6 to −3% (3 values).", "Most alloys' measured values are films' or resonators', and laboratories differ by up to about half, so that error may not all be the method's. Strained films, GaN's piezoelectric constants and hosts other than AlN, GaN and ZnO weren't checked against measurements.", "Against denser k-meshes, in three alloys, the semilocal permittivities, stiffnesses and e33 moved by 0.2% at most, and the shears' e by under 2%.", "In 8 polar cells VASP, along our DFT code's patterns of shifts, differed on average by 12.6% in the ions' part of ε33, 1.2% in e33 and 0.3% in C33.", "In 12 nitride alloys, the standard deviation between two or three quasi-random arrangements was 0 to 8% in e33, 1 to 12% in d33f and 0 to 5% in ε33."], "phases": {"wurtzite": {"static_permittivity_33": {"r²SCAN+rVV10": 10.43, "r²SCAN": 10.49, "PBEsol": 11.14, "LDA": 10.75}, "static_permittivity_11": {"r²SCAN+rVV10": 9.09, "r²SCAN": 9.13, "PBEsol": 9.7, "LDA": 9.4}, "optical_permittivity_33": {"r²SCAN+rVV10": 5.23, "r²SCAN": 5.22, "PBEsol": 5.75, "LDA": 5.58}, "optical_permittivity_11": {"r²SCAN+rVV10": 5.01, "r²SCAN": 4.99, "PBEsol": 5.48, "LDA": 5.33}, "e33_C_per_m2": {"r²SCAN+rVV10": 1.31, "r²SCAN": 1.26, "PBEsol": 1.3, "LDA": 1.35}, "e31_C_per_m2": {"r²SCAN+rVV10": -0.6, "r²SCAN": -0.57, "PBEsol": -0.6, "LDA": -0.63}, "e15_C_per_m2": {"r²SCAN+rVV10": -0.39, "r²SCAN": -0.37, "PBEsol": -0.4, "LDA": -0.42}, "d33f_pm_per_V": {"r²SCAN+rVV10": 3.93, "r²SCAN": 3.79, "PBEsol": 4.14, "LDA": 4.08}, "e31f_C_per_m2": {"r²SCAN+rVV10": -1.01, "r²SCAN": -0.96, "PBEsol": -1.02, "LDA": -1.07}, "thickness_coupling_kt2_percent": {"r²SCAN+rVV10": 5.3, "r²SCAN": 4.9, "PBEsol": 5.2, "LDA": 5.5}, "C33_GPa": {"r²SCAN+rVV10": 333, "r²SCAN": 331, "PBEsol": 314, "LDA": 332}, "C11_GPa": {"r²SCAN+rVV10": 328, "r²SCAN": 326, "PBEsol": 307, "LDA": 323}, "C12_GPa": {"r²SCAN+rVV10": 130, "r²SCAN": 127, "PBEsol": 124, "LDA": 132}, "C13_GPa": {"r²SCAN+rVV10": 105, "r²SCAN": 102, "PBEsol": 101, "LDA": 107}, "C44_GPa": {"r²SCAN+rVV10": 89, "r²SCAN": 90, "PBEsol": 82, "LDA": 85}, "sound_speed_along_c_km_per_s": {"r²SCAN+rVV10": 8.47, "r²SCAN": 8.45, "PBEsol": 8.24, "LDA": 8.38}, "gap_eV": {"r²SCAN+rVV10": 2.45, "r²SCAN": 2.46, "PBEsol": 1.98, "LDA": 2.15, "HSE06": 3.23}, "lattice_constants_A": {"r²SCAN+rVV10": [3.242, 5.225], "r²SCAN": [3.247, 5.234], "PBEsol": [3.246, 5.237], "LDA": [3.219, 5.196]}, "what_explains_them_in_r²SCAN+rVV10": {"c_over_a": 1.612, "mean_u": 0.3798, "least_and_most_buckling_of_a_column_A": [0.45, 0.75], "volume_per_cation_site_A3": 23.78, "density_g_per_cm3": 4.907, "by_element": {"Al": {"coordination": 4.0, "bond_A": 1.909, "bader_charge_e": 2.49, "born_charge_11_33_e": [2.58, 2.7], "shift_against_N_pm_per_MV_per_cm": 0.21, "shift_against_N_pm_per_percent_of_strain": 0.74}, "In": {"coordination": 4.0, "bond_A": 2.128, "bader_charge_e": 1.55, "born_charge_11_33_e": [2.7, 2.89], "shift_against_N_pm_per_MV_per_cm": 0.3, "shift_against_N_pm_per_percent_of_strain": 1.53}, "N": {"coordination": 3.7, "bond_A": 1.951, "bader_charge_e": -2.18, "born_charge_11_33_e": [-2.62, -2.77]}}, "mean_stress_in_the_plane_GPa": 0.0, "effective_polar_frequency_11_33_per_cm": [586, 548], "ions'_part_of_the_permittivity_33": {"linear": 5.2, "between fields of ±1 MV/cm": 5.2}, "with_the_ions_clamped": {"e33_C_per_m2": -0.59, "C33_GPa": 422}, "ions'_part_of_e33_C_per_m2": {"linear": 1.9, "between strains of ±0.5%": 1.9}}}}, "changes": {"from": "AlN with In on 33.3% of the cation sites, stress-free", "the wurtzite phase's static permittivity along c": {"r²SCAN+rVV10": 0.0, "r²SCAN": 0.0, "PBEsol": 0.0, "LDA": 0.0, "methods_agree_on_the_sign": "too close to tell"}, "the wurtzite phase's e33, in C/m²": {"r²SCAN+rVV10": 0.0, "r²SCAN": 0.0, "PBEsol": 0.0, "LDA": 0.0, "methods_agree_on_the_sign": "too close to tell"}, "the wurtzite phase's d33 with its plane clamped, in pm/V": {"r²SCAN+rVV10": 0.0, "r²SCAN": 0.0, "PBEsol": 0.0, "LDA": 0.0, "methods_agree_on_the_sign": "too close to tell"}, "the wurtzite phase's thickness coupling kt², in %": {"r²SCAN+rVV10": 0.0, "r²SCAN": 0.0, "PBEsol": 0.0, "LDA": 0.0, "methods_agree_on_the_sign": "too close to tell"}, "the wurtzite phase's C33, in GPa": {"r²SCAN+rVV10": 0, "r²SCAN": 0, "PBEsol": -1, "LDA": 0, "methods_agree_on_the_sign": "too close to tell"}}, "r²SCAN+rVV10_structure_of_the_wurtzite_phase": {"cell_A": [[9.725, 0.0, 0.0], [0.0, 11.23, 0.0], [0.0, 0.0, 10.451]], "fractional_positions": {"Al": "0.9978 0.0098 0.9972; 0.1628 0.2460 0.9996; 0.9968 0.1603 0.2470; 0.9932 0.0079 0.5003; 0.1549 0.2513 0.5008; 0.9943 0.1679 0.7487; 0.1583 0.4126 0.7510; 0.9949 0.6736 0.2613; 0.1581 0.9256 0.2531; 0.9909 0.4976 0.5100; 0.9925 0.6670 0.7434; 0.1568 0.9208 0.7504; 0.3314 0.1673 0.2570; 0.5061 0.4106 0.2517; 0.5096 0.2497 0.4902; 0.3361 0.4949 0.0020; 0.5040 0.7454 0.9953; 0.5067 0.9205 0.2568; 0.5135 0.7523 0.5059; 0.5076 0.9130 0.7444; 0.8324 0.2468 0.9921; 0.6711 0.1620 0.2579; 0.6742 0.9991 0.4999; 0.8335 0.2480 0.5037; 0.6740 0.1625 0.7398; 0.8324 0.4137 0.7457; 0.6629 0.4995 0.9947; 0.8381 0.9221 0.2585; 0.6741 0.5009 0.5057; 0.8313 0.7517 0.5049; 0.6738 0.6688 0.7462; 0.8379 0.9201 0.7415", "In": "0.1627 0.4106 0.2495; 0.9957 0.4928 0.9921; 0.1591 0.7539 0.0027; 0.1597 0.7554 0.4981; 0.3355 0.9947 0.0061; 0.5052 0.2525 0.0084; 0.3371 0.0020 0.4942; 0.3304 0.1654 0.7435; 0.5069 0.4138 0.7474; 0.3384 0.6712 0.2435; 0.3354 0.4944 0.4968; 0.3334 0.6715 0.7535; 0.6697 0.9992 0.0009; 0.8305 0.4105 0.2545; 0.8306 0.7550 0.9982; 0.6674 0.6682 0.2536", "N": "0.9965 0.0016 0.1849; 0.1634 0.2299 0.1837; 0.9940 0.1687 0.4347; 0.1441 0.4117 0.4516; 0.9990 0.0067 0.6840; 0.1461 0.2546 0.6831; 0.9986 0.1719 0.9353; 0.1811 0.4051 0.9371; 0.9962 0.5201 0.1933; 0.1500 0.7625 0.2096; 0.9802 0.6565 0.4429; 0.1461 0.9331 0.4307; 0.9966 0.4995 0.6949; 0.1470 0.7598 0.7016; 0.9958 0.6634 0.9190; 0.1494 0.9300 0.9307; 0.3354 0.0001 0.2160; 0.5035 0.2433 0.2139; 0.3300 0.1893 0.4395; 0.5238 0.4121 0.4349; 0.3330 0.9786 0.6986; 0.5178 0.2382 0.6710; 0.3225 0.1725 0.9457; 0.4995 0.4295 0.9472; 0.3488 0.4874 0.1855; 0.5067 0.7729 0.1735; 0.3528 0.6781 0.4488; 0.5218 0.9096 0.4376; 0.3160 0.4907 0.6974; 0.5189 0.7545 0.6856; 0.3431 0.6585 0.9602; 0.5031 0.8989 0.9241; 0.6705 0.0007 0.2075; 0.8321 0.2320 0.1792; 0.6736 0.1631 0.4408; 0.8317 0.4122 0.4595; 0.6704 0.9987 0.6853; 0.8341 0.2487 0.6870; 0.6780 0.1717 0.9210; 0.8130 0.4056 0.9304; 0.6538 0.4927 0.1761; 0.8467 0.7640 0.2025; 0.6707 0.6647 0.4574; 0.8366 0.9171 0.4442; 0.6843 0.5091 0.6855; 0.8339 0.7547 0.6887; 0.6559 0.6581 0.9306; 0.8508 0.9286 0.9218"}}, "run_times": ["one phase's search with PET-MAD, and its r²SCAN+rVV10 relaxations in our DFT code (96 atoms): 189 s on 4 vCPUs (AMD EPYC).", "one phase's search with PET-MAD, and its r²SCAN+rVV10 relaxations in our DFT code (96 atoms): 113 s on 8 vCPUs (AMD EPYC).", "one phase's r²SCAN+rVV10 relaxations in our DFT code as a clamped film, with starts and steps from PET-MAD (96 atoms): 107 s on 8 vCPUs (AMD EPYC).", "r²SCAN+rVV10 relaxations and responses to fields and strains, for 1 phase, in our DFT code (96 atoms): 50 s on one H200.", "the phases relaxed again in r²SCAN, in our DFT code, with steps from PET-MAD (96 atoms): 50 s on 8 vCPUs (AMD EPYC).", "r²SCAN relaxations and responses to fields and strains, for 1 phase, in our DFT code (96 atoms): 33 s on one H200.", "the phases relaxed again in PBEsol, in our DFT code, with steps from PET-MAD (96 atoms): 53 s on 8 vCPUs (AMD EPYC).", "PBEsol relaxations and responses to fields and strains, for 1 phase, in our DFT code (96 atoms): 35 s on one H200.", "the phases relaxed again in LDA, in our DFT code, with steps from PET-MAD (96 atoms): 58 s on 8 vCPUs (AMD EPYC).", "LDA relaxations and responses to fields and strains, for 1 phase, in our DFT code (96 atoms): 26 s on one H200.", "HSE06 single points in our DFT code, with a search for lower electronic states (96 atoms): 10 s on one H200."]}